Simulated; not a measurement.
{"formula": "Zr3V3N", "space_group": "Fd-3m", "property": "magnetic ground state among collinear orders", "method": {"name": "r²SCAN", "program": "dft", "known_error": "On metals of V to Ni other than oxides and halides in our tests, it told rightly whether a magnet has a net moment or is an antiferromagnet in 82 of 96, made strong magnets' net moments 14% too large on average, and gave moments to 13 of 22 that have no magnetic order. Its competing phases and elements may have used any of our builds. Put on one zero, their energies agreed within 0.13 meV per atom in nine of ten, but about one magnetic run in fifty ended in another state."}, "notes": ["The moments are spins alone, and a site's is that within a sphere whose radius is about 0.4 of its atom's shortest bond.", "A label such as V1 counts that element's sites, in the structure's order.", "Moments that are too large can reverse the polarisation's sign, as they do in iron.", "In our tests r²SCAN made most magnetic metals' net moments too large, a few by over half. A weak moment can be several times too large, and even a large one may not be real.", "r²SCAN's large moments on V made several metals' volumes over 5% too large in our tests."], "caution": "Some of these results are doubtful; see the notes after them.", "values": {"magnetic_order": "ferrimagnetic", "kind_of_order_is_decided_in_this_method": false, "net_moment_μB_per_formula_unit": 0.08, "magnetisation_T": 0.009, "site_moments_μB": {"Zr": [-0.02, -0.05], "V1": [1.74, 1.21], "V2": [0.66, -0.88]}, "spin_polarisation_at_fermi_level_percent": -35, "list_of_orders": [{"order": "the ground state's order (spins opposed in 3/4 of the V1–V2 pairs at 2.59 Å, half of the V2–V2 pairs at 2.64 Å and half at 4.46 Å)", "energy_meV_per_magnetic_atom": -1.2}, {"order": "spins opposed in all of the V1–V2 pairs at 2.59 Å, none of the V2–V2 pairs at 2.64 Å and none at 4.46 Å with other moments on V", "energy_meV_per_magnetic_atom": -0.9}, {"order": "spins opposed in all of the V1–V2 pairs at 2.59 Å, none of the V2–V2 pairs at 2.64 Å and none at 4.46 Å", "energy_meV_per_magnetic_atom": -0.5}]}, "structure": {"origin_choice": 2, "cell": {"a": 12.18}, "sites": [["Zr", "48f", 0.4385, 0.125, 0.125], ["V", "16c", 0, 0, 0], ["V", "32e", 0.2019, 0.2019, 0.2019], ["N", "16d", 0.5, 0.5, 0.5]], "relaxed_in": "r²SCAN", "starting_structure": "a calculated one from the Alexandria database"}, "ground_state": {"method": "r²SCAN", "program": "dft", "energy_above_hull_meV_per_atom": 16}, "notes_on_the_results": {"notes": ["Another order lies about as low in the rougher runs, and the net moment is small, so the kind of order isn't decided.", "By their coarse meshes of k-points, the list's energies can be several meV off.", "The polarisation is averaged over about 0.1 eV, and is negative since it favours the minority spin.", "Spins are opposed in 3/4 of the V1–V2 pairs at 2.60 Å and in half of the V2–V2 pairs at 2.65 Å.", "This is the lowest state found from 28 collinear starts. The list's distances and energies, per V, are from rougher runs with fewer k-points, on the structure relaxed from parallel spins. With the two compared states relaxed and with the full k-points, this state lies 3.3 meV per V below the state that parallel spins led to. Some spins of a parallel start turned over by themselves, so there is no relaxed parallel state to compare with. The list leaves out further states, from +1.2 up.", "In its magnetic order, a distortion strains the crystal by up to 0.6% and shifts atoms by up to 0.01 Å, which is averaged out in the structure that is given."]}}